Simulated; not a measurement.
{"formula": "Rb2Ti(PO4)2", "space_group": "P-3", "property": "effective masses", "method": {"name": "r²SCAN without spin–orbit coupling or phonons, as the bare bands' conductivity masses, averaged over each edge's carriers at 300 K", "program": "The DFT code and BoltzTraP2 26.3.1"}, "notes": ["A carrier's mass is the harmonic mean over directions.", "The distance to the next band is the least at one k-point, among the states within 0.1 eV of the edge.", "Values are capped at 50 mₑ. A heavier mass is only rough, and the interpolation's noise can make it far too light.", "The remaining notes are on the crystal's structure and ground state.", "In a wide-gap oxide of Ti, V, Nb, Ta, Mo or W, the gap in r²SCAN is typically 0 to 15% below the measured edge of absorption, by our tests."], "caution": "Some of these results are doubtful; see the notes after them.", "values": {"electron_mass_mₑ": 4.1, "electron_masses_by_direction_mₑ": {"in the ab plane": 2.7, "along c": "over 50"}, "electron_density_of_states_mass_mₑ": 9.3, "effective_density_of_conduction_states_at_300_K_per_cm3": 7.1e+20, "conduction_bottom_at": "Γ", "distance_to_the_next_conduction_band_eV": 0.03, "hole_mass_mₑ": 15, "hole_masses_by_direction_mₑ": {"in the ab plane": 10, "along c": "over 50"}, "hole_density_of_states_mass_mₑ": 22, "effective_density_of_valence_states_at_300_K_per_cm3": 2.5e+21, "valence_top_at": "A", "distance_to_the_next_valence_band_eV": 0.0}, "structure": {"cell": {"a": 5.114, "c": 9.168}, "sites": [["Rb", "2d", "1/3", "2/3", 0.3479], ["Ti", "1a", 0, 0, 0], ["P", "2d", "1/3", "2/3", 0.8222], ["O", "2d", "1/3", "2/3", 0.6568], ["O", "6g", 0.0988, 0.3496, 0.8782]], "relaxed_in": "r²SCAN", "starting_structure": "a calculated one, made by putting other elements into a structure from the Materials Project or the Crystallography Open Database and relaxing it with the learned potential PET-OMat"}, "ground_state": {"method": "r²SCAN", "program": "dft", "energy_above_hull_meV_per_atom": 1, "magnetic_order": "none"}, "notes_on_the_results": {"notes": ["The conduction band comes within 0.02 eV of its bottom at A too.", "Electrons, whose edge lies at Γ: 2.73 mₑ in the ab plane and over 520 along c, with a harmonic mean of 4.09. Their band comes within 0.02 eV of that edge at A, where the gap counts as direct. Their density-of-states mass, with all bands and valleys, is 9.27 mₑ. At the edge's own wavevector, the next band lies 0.11 eV higher. Among the states within 0.1 eV of the edge, that vertical distance falls to about 0.03 eV.", "Holes, whose edge lies at A: 10.4 mₑ in the ab plane and 88 along c, with a harmonic mean of 14.8. Their density-of-states mass, with all bands and valleys, is 21.6 mₑ. Two bands meet at the edge, to within 5 meV."], "on_the_method": {"known_error": "We have no test on bands as narrow as its electrons' and holes', whose masses depend strongly on the functional, and whose real carriers often hop as small polarons."}}, "run_times": {"this_property": ["r²SCAN single point with band energies, 2 runs (13 atoms, 48 k-points): 10 s (bands at 1 k-point) and 13 s (bands at 52 k-points) on 4 vCPUs (Intel Xeon).", "r²SCAN single point with band energies, 4 runs (13 atoms, 48 k-points): from 8 s (bands at 218 k-points) to 20 s (bands at 320 k-points) on 16 vCPUs, summing to 59 s.", "BoltzTraP2, band interpolation and Boltzmann transport (13 atoms, 7 bands, 531 irreducible k-points): 7 s on 4 vCPUs (AMD EPYC).", "Together these used 18 vCPU-minutes."]}}